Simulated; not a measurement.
{"formula": "Ba2GdMoO6", "space_group": "C2/m", "property": "orbital make-up of the electronic states", "method": {"name": "r²SCAN+U (U = 2.7 eV on Mo), with Löwdin's projections of the states", "program": "our DFT code", "known_error": "In our tests on eleven compounds of Cr to Ni, VASP's U, which acts on other orbitals than our DFT code's, gave the d states 1 to 9 points more of the valence edge, in one made the lowest empty state another band's, and moved the d states' centre up by up to 0.4 eV and the anion's p down by up to 0.6 in the five where those were compared, while another choice of orbitals often changes a share by 10 to 60% of itself."}, "notes": ["Our DFT code projects the states on free atoms' orbitals, made orthogonal by Löwdin's method, and our own script averages over energy, so counts and shares are approximate.", "A shell's centre is the mean energy of the middle 80% of its filled states, over all its element's atoms, and its marks are the means around their 10% and 90% points. Its count includes its share of the bonds, so a formally empty shell has one too.", "What a shell has below the lowest energy that is counted, as in the 2s bands of N, O and F, is left out, so its count can be short.", "r²SCAN puts Gd's filled 4f states about 3 eV too high, and its empty ones too low.", "Energies are from the valence-band top, and states are counted down to −12 eV, or −17 for Ba 5p. A shell may have gaps between its marks, so its centre is a mean and needn't be a level. Weight in a distant band can pull a mark far out, and the centre too.", "The U lowers the filled states of the shell that it acts on and raises the empty ones, so these figures depend on its size.", "The shares of the highest filled and the lowest empty state are means over any states that are degenerate with them. Those within 0.3 eV can differ, since a flatter band nearby can outweigh that state.", "The rest of the states lies in shells that aren't named, such as most elements' outer s, or in no orbital, as between the atoms. Most metals' empty p shells aren't projected on, so their neighbours' counts and shares take in part of that weight.", "The empty d shell of Ba is projected on for the shares, and not for the counts.", "The d shells of Ba and Gd are wide enough to take in part of the neighbours' states, so their weight in the filled states can be too high.", "These states are calculated without spin–orbit coupling, which would split Ba 5p and Gd 4f.", "The remaining notes are on the crystal's structure and ground state.", "The gap in r²SCAN+U may be too narrow, but a U on Mo or W can also open a gap in a crystal that is really a metal.", "r²SCAN+U can choose the wrong magnetic order, or give one to a crystal that really has none."], "caution": "The crystal's structure or ground state is in some doubt; see the notes after the results.", "structure": {"cell": {"a": 8.336, "b": 8.566, "c": 5.948, "beta": 134.45}, "sites": [["Ba", "4g", 0, 0.2516, 0], ["Gd", "2c", 0, 0, 0.5], ["Mo", "2d", 0, 0.5, 0.5], ["O", "4h", 0, 0.2642, 0.5], ["O", "4i", 0.2419, 0, 0.438], ["O", "4i", 0.2963, 0, 0.0289]], "relaxed_in": "r²SCAN+U (U = 2.7 eV on Mo)", "starting_structure": "a calculated one from the Materials Project"}, "values": {"filled_shells": {"Ba 5p": {"electrons_per_atom": 5.9, "centre_eV": -12.35, "lower_mark_eV": -12.6, "upper_mark_eV": -11.6}, "Gd 5d": {"electrons_per_atom": 1.3, "centre_eV": -3.84, "lower_mark_eV": -5.6, "upper_mark_eV": -2.3}, "Gd 4f": {"electrons_per_atom": 7.1, "centre_eV": -3.39, "lower_mark_eV": -3.9, "upper_mark_eV": -2.5}, "Mo 4d": {"electrons_per_atom": 3.4, "centre_eV": -4.81, "lower_mark_eV": -5.9, "upper_mark_eV": -0.9}, "O 2p": {"electrons_per_atom": 5.0, "centre_eV": -3.35, "lower_mark_eV": -5.3, "upper_mark_eV": -2.0}}, "shares_within_0.3_eV_of_the_valence_band_top_percent": {"Mo 4d": 46, "O 2p": 42, "Ba 5d": 4, "Gd 5d": 3, "Gd 4f": 1, "the rest": 3}, "shares_within_0.3_eV_of_the_conduction_band_bottom_percent": {"Mo 4d": 64, "Gd 5d": 14, "O 2p": 14, "Ba 5d": 5, "the rest": 2}, "shares_of_the_highest_filled_state_percent": {"Mo 4d": 45, "O 2p": 44, "Ba 5d": 5, "Gd 4f": 1, "the rest": 4}, "shares_of_the_lowest_empty_state_percent": {"Mo 4d": 64, "Gd 5d": 18, "O 2p": 11, "Ba 5d": 5, "the rest": 2}}, "ground_state": {"method": "r²SCAN+U", "program": "our DFT code", "energy_above_hull_meV_per_atom": 0, "magnetic_order": "antiferromagnetic"}, "notes_on_the_results": {"notes": ["The highest energy at which Ba 5p holds most of the states is −12.09 eV, and the next band begins 5.60 eV above that.", "The remaining notes are on the crystal's structure and ground state.", "The crystal's relaxation began in space group P-1 with 10 atoms in the primitive cell, and ended within 0.03 Å of the higher symmetry of space group C2/m.", "The electrons with a U may settle in several states, and this is the lowest that a search found in this cell."]}, "run_times": {"this_property": ["Our DFT code, r²SCAN+U single point with density of states, 2 runs (20 atoms, 100 k-points, 700-point k-mesh for the density of states, spin-polarised): 4.1 to 12 min each on 16 vCPUs (AMD EPYC).", "Of these, the runs added for the analysis of the shells (methods run: r²SCAN+U) used 3.2 vCPU-hours.", "Of these, the runs added for the analysis of the band edges (methods run: r²SCAN+U) used 65 vCPU-minutes.", "A calculation may also rest on runs that weren't added for it."]}}